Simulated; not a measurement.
{"formula": "GeB4O7", "space_group": "Pmn2_1", "property": "effective masses", "method": {"name": "r²SCAN without spin–orbit coupling or phonons, as the bare bands' conductivity masses, averaged over each edge's carriers at 300 K", "program": "The DFT code and BoltzTraP2 26.3.1", "known_error": "In our tests against HSE06 with spin–orbit coupling, r²SCAN's mean masses were 8% off for the electrons of 12 semiconductors and 13% off for the holes of nine, which were mostly too light."}, "notes": ["A carrier's mass is the harmonic mean over directions.", "The distance to the next band is the least at one k-point, among the states within 0.1 eV of the edge.", "Coordinates of k are in the reciprocal axes of the conventional cell.", "The remaining notes are on the crystal's structure and ground state.", "The gap in r²SCAN is typically 20 to 30% too narrow, by our tests."], "values": {"electron_mass_mₑ": 0.91, "electron_masses_by_direction_mₑ": {"along c": 0.79, "along b": 0.93, "along a": 1.1}, "electron_density_of_states_mass_mₑ": 0.9, "effective_density_of_conduction_states_at_300_K_per_cm3": 2.1e+19, "conduction_bottom_at": "Γ", "distance_to_the_next_conduction_band_eV": 0.54, "hole_mass_mₑ": 2.1, "hole_masses_by_direction_mₑ": {"along c": 1.9, "along b": 2.1, "along a": 2.4}, "hole_density_of_states_mass_mₑ": 2.0, "effective_density_of_valence_states_at_300_K_per_cm3": 7e+19, "valence_top_at": "zone-boundary point k = (0, 0.5, 0)", "distance_to_the_next_valence_band_eV": 0.11}, "structure": {"cell": {"a": 10.705, "b": 4.404, "c": 4.212}, "sites": [["Ge", "2a", 0, 0.1745, 0], ["B", "4b", 0.1227, 0.6724, 0.3801], ["B", "4b", 0.2496, 0.8264, 0.8468], ["O", "2a", 0, 0.7861, 0.2727], ["O", "4b", 0.135, 0.3509, 0.2941], ["O", "4b", 0.1413, 0.7128, 0.7086], ["O", "4b", 0.2215, 0.8655, 0.2027]], "relaxed_in": "r²SCAN", "starting_structure": "a calculated one from the Alexandria database"}, "ground_state": {"method": "r²SCAN", "program": "dft", "energy_above_hull_meV_per_atom": 33, "magnetic_order": "none"}, "run_times": {"this_property": ["r²SCAN single point with band energies, 6 runs (24 atoms, 60 k-points): from 8 s (bands at 39 k-points) to 24 s (bands at 320 k-points) on 16 vCPUs (AMD EPYC), summing to 1.8 min.", "BoltzTraP2, band interpolation and Boltzmann transport (24 atoms, 4 bands, 604 irreducible k-points): 16 s on 4 vCPUs (AMD EPYC).", "Together these used 29 vCPU-minutes."]}}